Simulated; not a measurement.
{"formula": "SrBiS2F", "space_group": "P4/nmm", "property": "point defect", "of": {"defect": "Li on Sr's site"}, "method": {"name": "r²SCAN+rVV10 supercell at one k-point, searched from several starting structures in PBEsol, corrected for its size, and set against HSE06's band edges", "program": "VASP 6.6.1, with our DFT code for the band edges and the permittivity, and pydefect 0.10.1 for the correction", "known_error": "Twenty-four acceptors' levels were 0.26 eV from measured ones on average, and mostly too deep, and localised holes were up to 0.8 eV too deep; formation energies were 0.5 eV off for Schottky and Frenkel pairs, nearly all in halides, and a like calculation of neutral oxygen vacancies was 0.8 eV off."}, "notes": ["Charges from +1 to −1 were calculated, in a supercell of 80 atoms whose images lie 11.4 Å apart. There, at one mean-value k-point, away from Γ, VASP relaxed seven defect structures with PBEsol, and then, with r²SCAN+rVV10, the best at each charge that the defect held. A relaxation stops, often at its first step in the second functional, once it is predicted to gain under 4 meV more in the first or 8 meV in the second, and that gain is counted. One that runs out of steps may have up to 50 meV left. The size correction (after Kumagai and Oba) uses a static permittivity taken as 15 to over 200 by axis. In our DFT code's perturbation theory with r²SCAN a polar vibration is imaginary, at 76i cm⁻¹, so the crystal has no static permittivity of its own, and that vibration is taken as real and very soft.", "F₂ is taken as no richer than at 1000 K and 1 bar, and all else is at 0 K.", "Only the nearest neighbours are listed, so longer bonds may be left out.", "The remaining notes are on the crystal's structure and ground state.", "The ground state's two gaps alone don't show whether spin–orbit coupling has inverted the bands.", "Without spin–orbit coupling, the gap in r²SCAN+rVV10 of a compound of Pb, Bi or Po can be far wider than the real one, as it is in PbTe and Bi₂Te₃.", "With spin–orbit coupling a gap in r²SCAN+rVV10 is usually too narrow, unless the bands are inverted, so it needn't be nearer the real one than the gap without."], "caution": "Some of these results are doubtful; see the notes after them.", "values": {"host_band_gap_eV": 1.22, "stable_charges": [0, -1], "further_charges_may_be_stable": true, "transition_levels": [{"charges": "0/-1", "above_valence_band_eV": 0.09, "below_conduction_band_eV": 1.13, "kind": "hole localised at the defect"}], "formation_energy_with_fermi_level_at_valence_band_top_eV": {"0": 2.01, "-1": 2.1}, "formation_energy_with_fermi_level_in_mid_gap_eV": 1.49, "growth_for_these_energies": {"favours_the_defect": "most", "chemical_potentials_from_elements_at_0_K_eV": {"Li": -2.48, "Sr": -5.07}, "in_equilibrium_with": ["elemental S", "solid Bi₂S₃ from the Materials Project", "solid LiF from the Materials Project"]}, "unpaired_electrons": {"0": 1, "-1": 0}}, "structure": {"origin_choice": 2, "cell": {"a": 4.03, "c": 13.905}, "sites": [["Sr", "2c", 0.25, 0.25, 0.1031], ["Bi", "2c", 0.25, 0.25, 0.6315], ["S", "2c", 0.25, 0.25, 0.3891], ["S", "2c", 0.25, 0.25, 0.81], ["F", "2a", 0.75, 0.25, 0]], "relaxed_in": "r²SCAN+rVV10", "starting_structure": "a measured one from the Crystallography Open Database"}, "ground_state": {"method": "r²SCAN+rVV10", "program": "our DFT code", "energy_above_hull_meV_per_atom": 0, "magnetic_order": "none"}, "notes_on_the_results": {"notes": ["By its imaginary polar vibration the perfect crystal would distort at 0 K, and these numbers are for the undistorted form.", "Aligned by the mean electrostatic potential, HSE06's valence-band top lies 0.19 eV below r²SCAN+rVV10's, and its conduction-band bottom 0.04 eV above r²SCAN+rVV10's, whose gap is 1.00 eV with the supercell's settings. These values leave out spin–orbit coupling, which narrows the ground state's gap by 0.51 eV. Unless it is said below, a deep level stays put while those edges move, so its depth changes by that edge's shift.", "At the level (0/−1) the hole is localised on a single S (one with 1 Bi and 3 Sr neighbours). Its energy is taken from the orbital that it empties, in the distorted cell with that orbital filled, since r²SCAN would spread it out, and moves with the valence-band top from r²SCAN to HSE06. It isn't known whether the defect can turn positive, since no starting structure put a second hole into the first one's distortion.", "At a charge of −1, it has 4 F at 2.00 to 2.03 Å, where Sr had 4 F at 2.47 Å and 4 S at 3.10 Å (of which 4 S are now 3.55 to 3.59 Å away), and lies 1.0 Å off the site. At a charge of 0 the defect has the localised hole. 70% of its orbital is on one S, with 8% on another S nearby. The first S's bond to Bi, of 2.45 Å, lengthens by 0.16 Å, and its 3 bonds to Sr, of 3.04 to 3.08 Å, lengthen by 0.10 Å.", "These further numbers aren't settled. The distortion that traps the hole costs 0.62 eV, so that its light would peak at 0.51 eV."]}, "run_times": {"this_property": ["Our DFT code, r²SCAN single point, 2 runs (10 atoms): 7 s (36 k-points) and 11 s (243 k-points) on 4 vCPUs (AMD EPYC).", "Our DFT code, r²SCAN single point with band energies, 6 runs (10 atoms): from 6 s (36 k-points, bands at 8 k-points) to 10 s (147 k-points, bands at 4 k-points) on 4 vCPUs (AMD EPYC), summing to 48 s.", "Our DFT code, HSE06 single point with band energies (10 atoms, 98 k-points, bands at 1 k-point): 52 s on 16 vCPUs (AMD EPYC).", "Our DFT code, r²SCAN DFPT Γ-point phonons, permittivity and Born charges with their ground state (10 atoms, 128 k-points, 2,000-point k-mesh for the density and further k-points of its own for the field's response): 80 s on 16 vCPUs (AMD EPYC).", "pydefect, finite-size charge corrections, 11 runs: 3 to 6 s each on 4 vCPUs (AMD EPYC), summing to 46 s.", "Its runs, timed or not, include those on the perfect crystal, and any on an element, but not those behind its hull of competing phases."]}}